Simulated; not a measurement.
{"formula": "Mg8Ga2Al", "space_group": "Immm", "property": "Bader charges", "method": {"name": "r²SCAN, with Bader's analysis of the density", "program": "our DFT code", "known_error": "In our tests on over 100 crystals, our DFT code's and VASP's mean charges of an element differed by 0.01 e in the median, and by about 0.3 e at most, in perchlorates, where our DFT code's match a calculation with all the electrons."}, "notes": ["Sites are numbered by element in the order of the structure's list, and are given only where an element's atoms differ by 0.05 e or more.", "A Bader charge is not an oxidation state: in a salt it's usually smaller, and in an alloy it also counts how the atoms share the space.", "Our own script averages the atoms' charges, and gives any maximum of the density on a bond between two like atoms of a non-metal or metalloid to those atoms.", "Electrons between the atoms, as in an electride, count as an atom's unless the density has a maximum there."], "structure": {"cell": {"a": 4.575, "b": 7.215, "c": 13.703}, "sites": [["Mg", "4g", 0, 0.2926, 0], ["Mg", "4i", 0, 0, 0.1548], ["Mg", "8l", 0, 0.2238, 0.3413], ["Ga", "4j", 0.5, 0, 0.3178], ["Al", "2b", 0, 0.5, 0.5]], "relaxed_in": "r²SCAN", "starting_structure": "a calculated one from the Alexandria database"}, "values": {"mean_charges_e": {"Mg": 1.36, "Ga": -3.38, "Al": -4.14}, "charges_of_unlike_sites_e": {"Mg1": 1.35, "Mg2": 1.24, "Mg3": 1.42}, "mean_basin_volumes_Å3": {"Mg": 8.6, "Ga": 49.3, "Al": 58.6}}, "ground_state": {"method": "r²SCAN", "program": "our DFT code", "energy_above_hull_meV_per_atom": 38, "magnetic_order": "none"}, "run_times": {"this_property": ["Our DFT code, r²SCAN single point with Bader charges (11 atoms, 432 k-points): 13 s on 16 vCPUs (AMD EPYC)."]}}